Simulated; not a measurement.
{"material": "amorphous Nd₀.₇Dy₀.₃O₁.₅ on InAs", "family": "amorphous insulators on silicon, germanium and other cubic channels", "design": {"channel": "InAs", "host": "Nd", "guest": "Dy", "share": 0.3, "nitrogen": 0}, "what": "one cell of amorphous Nd₀.₇Dy₀.₃O₁.₅", "formula": "Dy12Nd28O60", "method": "Quenched from the melt with the learned potential PET-MAD, which also gave the vibrations, and relaxed with its cell in r²SCAN (our DFT code). The gap with vibrations is from one snapshot, so its difference from the gap at rest is noisy. A gap is at Γ. It passes over one filled level for every 20 anions, and up to as many empty ones that are spread over fewer than ten atoms. The optical permittivity is from r²SCAN in VASP.", "check_against_measurements": {"summary": "This method failed its check, against internal photoemission from one group on 12 channels and photoemission from seven groups on silicon. Between channels, a change in the insulator's conduction edge over the channel's valence edge was 0.68 eV off (root mean square), where 0.5 was allowed and predicting no change gives 0.70. A change of insulator was 0.69 eV off for electrons, against 0.64, and 0.87 for holes, against 0.92. Without silica, both were about twice as far off as predicting no change. Against internal photoemission, the conduction edges of insulators other than silica lay 0.5 eV too low on silicon, on average, and 0.5 eV too high on germanium. Barriers for holes were 0.7 eV too high on average, and Al₂O₃'s and HfO₂'s on silicon 0.9 to 2.3 eV too high. Nine of the alloy channels weren't compared, SiGe among them. The channel's gap, which the barrier for electrons subtracts, is unchecked, as are the density, the permittivity and the bonds.", "properties": {}}, "known_limit": "Where our DFT code holds a lanthanide's 4f shell in the core, it uses pslibrary's PAW files with an added f projector. That projector was set by agreement with VASP, so a repeat in VASP isn't wholly independent.", "caveats": ["The learned potential treated Dy as Y. DFT has Dy with its 4f shell in the core, so the edges leave out any 4f levels.", "The learned potential treated Nd as La. DFT has Nd with its 4f shell in the core, so the edges leave out any 4f levels.", "By our own rule, a cell is partly crystallised if its cations' strongest Bragg peak is over half a perfect crystal's. Glassy ones have 0.15 to 0.4 of it, and some lie between.", "The hybrid's gaps of these glasses can miss those of real films by about 2 eV either way. Silica's is 9.9 eV against a measured 8.9 (Afanas'ev and Stesmans, 2000)."], "quench_ps": 13.8, "partly_crystallised": true, "density_g_cm3": 7.111, "optical_permittivity_zz": 4.152, "gap_ev": {"r2scan": 3.887, "hse06": 4.829, "dielectric_dependent_pbe0": 5.482, "dielectric_dependent_pbe0_with_vibrations": 5.295}, "cations": {"Dy": {"anions_around": 6.0, "median_bond_angstrom": 2.284}, "Nd": {"anions_around": 6.393, "median_bond_angstrom": 2.419}}, "largest_force_left_ev_angstrom": 0.017, "structure_from_learned_potential": {"lattice_angstrom": [[12.012, 0.0, 0.0], [0.0, 12.012, 0.0], [0.0, 0.0, 12.012]], "sites_fractional": [["O", 0.8227, 0.2702, 0.8718], ["Dy", 0.0366, 0.9934, 0.3879], ["Nd", 0.2914, 0.0693, 0.3039], ["O", 0.9662, 0.0033, 0.5594], ["Dy", 0.1808, 0.4691, 0.9112], ["O", 0.1415, 0.5916, 0.2868], ["Nd", 0.6607, 0.7862, 0.9182], ["Dy", 0.9738, 0.7024, 0.9668], ["O", 0.3091, 0.8879, 0.935], ["Nd", 0.7965, 0.7996, 0.403], ["Nd", 0.5568, 0.0051, 0.4406], ["O", 0.0137, 0.0432, 0.8097], ["O", 0.1954, 0.355, 0.2795], ["O", 0.649, 0.1698, 0.3697], ["O", 0.9552, 0.8581, 0.2954], ["Nd", 0.8389, 0.4417, 0.9648], ["O", 0.1981, 0.2715, 0.9341], ["O", 0.9076, 0.1202, 0.3527], ["Nd", 0.002, 0.2126, 0.9116], ["O", 0.3593, 0.4801, 0.4482], ["O", 0.7335, 0.9572, 0.5099], ["Nd", 0.5115, 0.3403, 0.4494], ["O", 0.2141, 0.8993, 0.6982], ["O", 0.1714, 0.5181, 0.6975], ["O", 0.5175, 0.5641, 0.0523], ["O", 0.4132, 0.1743, 0.422], ["O", 0.1301, 0.7441, 0.5251], ["O", 0.2185, 0.4546, 0.0869], ["O", 0.4948, 0.7009, 0.8332], ["Nd", 0.2932, 0.8536, 0.5107], ["Nd", 0.1795, 0.5722, 0.4733], ["Nd", 0.8192, 0.9566, 0.6994], ["O", 0.4367, 0.3004, 0.6382], ["O", 0.7347, 0.1346, 0.6814], ["O", 0.9604, 0.5566, 0.0676], ["O", 0.2861, 0.1132, 0.7627], ["Nd", 0.3656, 0.7024, 0.9871], ["O", 0.5137, 0.3904, 0.2581], ["Nd", 0.8742, 0.2169, 0.1877], ["Nd", 0.0684, 0.2699, 0.4144], ["O", 0.1535, 0.2394, 0.6061], ["O", 0.4759, 0.0085, 0.2475], ["O", 0.4917, 0.8147, 0.443], ["Nd", 0.3336, 0.4949, 0.2345], ["Dy", 0.375, 0.9631, 0.774], ["O", 0.4264, 0.992, 0.5997], ["Nd", 0.8364, 0.4624, 0.4618], ["Nd", 0.3892, 0.2515, 0.8803], ["Dy", 0.3296, 0.1636, 0.5868], ["O", 0.0177, 0.305, 0.0905], ["Nd", 0.5344, 0.7781, 0.2468], ["Nd", 0.1275, 0.9741, 0.9656], ["O", 0.516, 0.8259, 0.0526], ["Nd", 0.5402, 0.7104, 0.6259], ["O", 0.9526, 0.7213, 0.7826], ["O", 0.7475, 0.9595, 0.8833], ["Nd", 0.6974, 0.3313, 0.7037], ["Nd", 0.0239, 0.381, 0.6732], ["O", 0.7087, 0.111, 0.0995], ["O", 0.7403, 0.3669, 0.1225], ["O", 0.9613, 0.0781, 0.0532], ["O", 0.2098, 0.8955, 0.3304], ["Nd", 0.4231, 0.9993, 0.0557], ["Dy", 0.5477, 0.5154, 0.8742], ["O", 0.2041, 0.045, 0.4909], ["O", 0.1648, 0.6585, 0.9171], ["Dy", 0.1109, 0.0532, 0.6591], ["O", 0.793, 0.6495, 0.5267], ["Nd", 0.1413, 0.7672, 0.2186], ["Dy", 0.7938, 0.1515, 0.4928], ["Nd", 0.1434, 0.7179, 0.7242], ["Dy", 0.0505, 0.4604, 0.1914], ["Dy", 0.8099, 0.636, 0.7089], ["Nd", 0.3627, 0.4823, 0.659], ["O", 0.8167, 0.7721, 0.0304], ["O", 0.6583, 0.6348, 0.2917], ["O", 0.3345, 0.6975, 0.1833], ["O", 0.5595, 0.5259, 0.6802], ["Dy", 0.6301, 0.5008, 0.1775], ["O", 0.0317, 0.466, 0.498], ["O", 0.3634, 0.4572, 0.8561], ["Nd", 0.5699, 0.2014, 0.1984], ["O", 0.728, 0.5775, 0.8739], ["O", 0.1187, 0.1371, 0.2786], ["O", 0.9125, 0.2785, 0.5398], ["O", 0.6916, 0.3435, 0.5124], ["Dy", 0.2022, 0.2484, 0.1186], ["O", 0.8408, 0.4611, 0.6716], ["O", 0.0452, 0.8375, 0.0618], ["O", 0.4902, 0.0687, 0.8854], ["O", 0.932, 0.3733, 0.3041], ["Nd", 0.8448, 0.9292, 0.1275], ["O", 0.6994, 0.8803, 0.2653], ["O", 0.0111, 0.4149, 0.8663], ["Nd", 0.6831, 0.1334, 0.9072], ["O", 0.3988, 0.2149, 0.0875], ["O", 0.237, 0.0539, 0.0974], ["O", 0.6986, 0.7868, 0.7177], ["O", 0.5808, 0.3294, 0.8692], ["O", 0.346, 0.6867, 0.6224]]}, "structure_after_r2scan": {"lattice_angstrom": [[11.376, 0.396, -0.195], [0.396, 11.865, 0.437], [-0.195, 0.437, 12.055]], "sites_fractional": [["O", 0.8131, 0.2744, 0.8681], ["Dy", 0.0454, 0.0056, 0.3906], ["Nd", 0.2897, 0.0942, 0.3008], ["O", 0.9717, 0.9591, 0.5627], ["Dy", 0.1639, 0.4765, 0.9068], ["O", 0.1346, 0.586, 0.2811], ["Nd", 0.6539, 0.7705, 0.9273], ["Dy", 0.9731, 0.7151, 0.9647], ["O", 0.3048, 0.9015, 0.947], ["Nd", 0.8405, 0.8319, 0.4447], ["Nd", 0.5578, 0.9996, 0.4385], ["O", 0.0144, 0.0282, 0.8203], ["O", 0.202, 0.3424, 0.2741], ["O", 0.6506, 0.1677, 0.3764], ["O", 0.958, 0.8872, 0.2906], ["Nd", 0.8435, 0.4313, 0.9657], ["O", 0.1915, 0.2773, 0.9213], ["O", 0.9137, 0.1456, 0.381], ["Nd", 0.9989, 0.2085, 0.8991], ["O", 0.3634, 0.4857, 0.4338], ["O", 0.7358, 0.9688, 0.5318], ["Nd", 0.522, 0.3292, 0.4372], ["O", 0.2203, 0.8944, 0.6869], ["O", 0.1515, 0.5352, 0.6828], ["O", 0.515, 0.568, 0.0381], ["O", 0.419, 0.1711, 0.423], ["O", 0.1179, 0.7544, 0.4626], ["O", 0.2242, 0.4516, 0.0796], ["O", 0.4645, 0.7543, 0.8228], ["Nd", 0.2947, 0.8553, 0.5113], ["Nd", 0.1666, 0.5669, 0.4709], ["Nd", 0.8217, 0.9378, 0.7227], ["O", 0.4718, 0.2962, 0.6302], ["O", 0.7398, 0.1292, 0.7045], ["O", 0.9878, 0.5466, 0.0248], ["O", 0.2744, 0.1158, 0.7481], ["Nd", 0.3587, 0.7146, 0.9993], ["O", 0.5119, 0.3845, 0.245], ["Nd", 0.8929, 0.207, 0.1904], ["Nd", 0.0691, 0.2795, 0.4149], ["O", 0.2126, 0.3316, 0.5694], ["O", 0.4774, 0.0197, 0.2495], ["O", 0.488, 0.8073, 0.4478], ["Nd", 0.3305, 0.4977, 0.2377], ["Dy", 0.3816, 0.949, 0.7787], ["O", 0.4345, 0.9742, 0.6007], ["Nd", 0.8036, 0.4962, 0.4505], ["Nd", 0.3851, 0.2416, 0.8707], ["Dy", 0.3342, 0.1771, 0.5839], ["O", 0.0087, 0.3115, 0.0729], ["Nd", 0.5483, 0.7599, 0.2714], ["Nd", 0.1178, 0.9725, 0.9916], ["O", 0.528, 0.818, 0.0747], ["Nd", 0.5316, 0.7197, 0.6357], ["O", 0.9454, 0.7389, 0.7762], ["O", 0.7596, 0.9347, 0.9059], ["Nd", 0.6861, 0.3312, 0.7027], ["Nd", 0.0271, 0.3866, 0.6607], ["O", 0.7039, 0.085, 0.1043], ["O", 0.7323, 0.3423, 0.1128], ["O", 0.9479, 0.0816, 0.047], ["O", 0.2257, 0.9224, 0.3353], ["Nd", 0.4299, 0.9988, 0.0617], ["Dy", 0.5317, 0.498, 0.8737], ["O", 0.1889, 0.0888, 0.4904], ["O", 0.1731, 0.6713, 0.9038], ["Dy", 0.0961, 0.0536, 0.6606], ["O", 0.7815, 0.6708, 0.5334], ["Nd", 0.1425, 0.7769, 0.2532], ["Dy", 0.7971, 0.1514, 0.5154], ["Nd", 0.1446, 0.7224, 0.7187], ["Dy", 0.0491, 0.4624, 0.1844], ["Dy", 0.8115, 0.6291, 0.7152], ["Nd", 0.3575, 0.4703, 0.6428], ["O", 0.8099, 0.7421, 0.0561], ["O", 0.6584, 0.5862, 0.3079], ["O", 0.3362, 0.7, 0.1943], ["O", 0.5536, 0.5282, 0.6894], ["Dy", 0.6348, 0.4881, 0.1677], ["O", 0.003, 0.4688, 0.4807], ["O", 0.3505, 0.4501, 0.8387], ["Nd", 0.5759, 0.1972, 0.1938], ["O", 0.7202, 0.5747, 0.8752], ["O", 0.0941, 0.1503, 0.2626], ["O", 0.9801, 0.2123, 0.6014], ["O", 0.7105, 0.3343, 0.5087], ["Dy", 0.2066, 0.257, 0.1032], ["O", 0.828, 0.4598, 0.6525], ["O", 0.0482, 0.823, 0.0802], ["O", 0.4958, 0.0604, 0.8861], ["O", 0.9218, 0.3824, 0.2896], ["Nd", 0.8253, 0.9119, 0.1347], ["O", 0.706, 0.8659, 0.3006], ["O", 0.9965, 0.4155, 0.8434], ["Nd", 0.693, 0.1215, 0.9114], ["O", 0.4084, 0.2119, 0.0694], ["O", 0.2386, 0.0636, 0.1035], ["O", 0.6949, 0.7853, 0.7289], ["O", 0.5738, 0.3189, 0.8694], ["O", 0.3286, 0.6755, 0.6061]]}, "run_times": ["r²SCAN and HSE06 on the channel's crystal in our DFT code (8 atoms): 52 s on 16 vCPUs (AMD EPYC).", "melt, quench and vibrations of the glass with PET-MAD, 6 runs (100 atoms): 1,893 to 3,154 s each on 4 vCPUs (AMD EPYC).", "r²SCAN relaxation of the glass in our DFT code, 6 runs (100 atoms): 210 to 644 s each on 16 vCPUs (Intel Xeon).", "levels of the glass in our DFT code, once with HSE06 and twice with dielectric-dependent PBE0, 6 runs (100 atoms): 318 to 732 s each on 16 vCPUs (Intel Xeon).", "melt and quench of the insulator on the channel with PET-MAD, 10 runs (240 atoms): 828 to 2,774 s each on 16 vCPUs (AMD EPYC, Intel Xeon).", "r²SCAN relaxation of the stack in our DFT code, 10 runs (240 atoms): 406 to 1,346 s each on 16 vCPUs (AMD EPYC, Intel Xeon)."]}